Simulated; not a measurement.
{"formula": "RbCeNbO5", "space_group": "C2/c", "property": "effective masses", "method": {"name": "r²SCAN without spin–orbit coupling or phonons, as the bare bands' conductivity masses, averaged over each edge's carriers at 300 K", "program": "The DFT code and BoltzTraP2 26.3.1"}, "notes": ["A carrier's mass is the harmonic mean over directions.", "The distance to the next band is the least at one k-point, among the states within 0.1 eV of the edge.", "Values are capped at 50 mₑ. A heavier mass is only rough, and the interpolation's noise can make it far too light.", "Coordinates of k are in the reciprocal axes of the conventional cell.", "The remaining notes are on the crystal's structure and ground state.", "The gap in r²SCAN is typically 20 to 30% too narrow, by our tests."], "caution": "Some of these results are doubtful; see the notes after them.", "structure": {"cell": {"a": 7.721, "b": 10.362, "c": 8.085, "beta": 114.25}, "sites": [["Rb", "4e", 0, 0.3302, 0.25], ["Ce", "4a", 0, 0, 0], ["Nb", "4e", 0, 0.6886, 0.25], ["O", "4e", 0, 0.0593, 0.25], ["O", "8f", 0.0902, 0.2078, 0.6147], ["O", "8f", 0.1895, 0.4188, 0.9023]], "relaxed_in": "r²SCAN", "starting_structure": "a calculated one from the Alexandria database"}, "values": {"electron_mass_mₑ": "over 50", "electron_masses_by_direction_mₑ": {"at 14° from the normal to the ab plane": "over 50", "at 14° from a": "over 50", "along b": "over 50"}, "electron_density_of_states_mass_mₑ": "over 50", "conduction_bottom_at": "Γ", "distance_to_the_next_conduction_band_eV": 0.0, "hole_mass_mₑ": 1.7, "hole_masses_by_direction_mₑ": {"along c": 0.58, "along b": 25, "normal to the bc plane": "over 50"}, "hole_density_of_states_mass_mₑ": 5.2, "effective_density_of_valence_states_at_300_K_per_cm3": 2.9e+20, "valence_top_at": "zone-boundary point k = (0, 1, 0)", "distance_to_the_next_valence_band_eV": 0.55}, "ground_state": {"method": "r²SCAN", "program": "dft", "energy_above_hull_meV_per_atom": 91, "magnetic_order": "none"}, "notes_on_the_results": {"notes": ["The conduction band comes within 0.02 eV of its bottom at the zone-boundary point k = (0, 1, 0) too.", "Electrons, whose edge lies at Γ: 810 mₑ at 14° from the normal to the ab plane, 1100 at 14° from a and 1500 along b, with a harmonic mean of 1100. Their band comes within 0.02 eV of that edge at the zone-boundary point k = (0, 1, 0), where the gap counts as direct. Their density-of-states mass, with all bands and valleys, is 55 mₑ. At the edge's own wavevector, the next band lies 0.01 eV higher. Among the states within 0.1 eV of the edge, that vertical distance falls to zero.", "Holes, whose edge lies at the zone-boundary point k = (0, 1, 0): 0.58 mₑ along c, 25.3 along b and 53 normal to the bc plane, with a harmonic mean of 1.67. Their density-of-states mass, with all bands and valleys, is 5.16 mₑ. At the edge's own wavevector, the next band lies 0.66 eV lower. Among the states within 0.1 eV of the edge, that vertical distance falls to about 0.55 eV.", "HSE06 puts a band edge in another valley, so the masses may differ from these.", "The gap of these bands, 2.29 eV, is well under HSE06's with spin–orbit coupling, 3.83, so their edges may be other states than the real ones, or have other shapes.", "The conduction band may be cerium's 4f, which r²SCAN misplaces."], "on_the_method": {"known_error": "We have no test on bands as narrow as its electrons', whose masses depend strongly on the functional, and whose real carriers often hop as small polarons."}}, "run_times": {"this_property": ["r²SCAN single point with band energies, 5 runs (16 atoms, 36 k-points): from 12 s (bands at 54 k-points) to 27 s (bands at 320 k-points) on 16 vCPUs (Intel Xeon), summing to 1.7 min.", "BoltzTraP2, band interpolation and Boltzmann transport (16 atoms, 12 bands, 569 irreducible k-points): 9 s on 4 vCPUs (AMD EPYC).", "Together these used 28 vCPU-minutes."]}}